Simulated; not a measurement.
{"formula": "Rb2GaNpCl6", "space_group": "P-1", "property": "band gap", "method": {"name": "HSE06, without phonons or spin–orbit coupling", "program": "dft", "known_error": "We have no test on such magnets, and in our tests on four magnetic dioxides of actinides HSE06 missed the measured gap by 0.3 eV on average."}, "notes": ["The least direct gap is taken within one spin.", "Spin–orbit coupling, which is left out, splits a partly filled f shell, and may change this gap markedly.", "Coordinates of k are in the reciprocal axes of the conventional cell.", "The remaining notes are on the crystal's structure and ground state.", "A partly filled 5f shell has several states in r²SCAN, and a calculation can end in one that is up to 0.1 eV per atom above the lowest, with another gap and another ranking of the magnetic orders.", "The ground state's moments on neptunium are the spins alone, without the orbital moments that spin–orbit coupling brings. The real moments on neptunium, and their order, may be quite different, or they may vanish.", "r²SCAN puts the filled 5f levels of neptunium too high and the empty ones too low, so the real gap may be much wider than r²SCAN's, as it was by 1.5 to 2 eV in our tests of three dioxides.", "r²SCAN+rVV10 can choose the wrong magnetic order, or give one to a crystal that really has none."], "caution": "The crystal's structure or ground state is in some doubt; see the notes after the results.", "structure": {"cell": {"a": 7.904, "b": 7.651, "c": 7.351, "alpha": 116.91, "beta": 90.72, "gamma": 120.77}, "sites": [["Rb", "2i", 0.269, 0.4924, 0.7457], ["Ga", "1a", 0, 0, 0], ["Np", "1f", 0.5, 0, 0.5], ["Cl", "2i", 0.1739, 0.9616, 0.6465], ["Cl", "2i", 0.3097, 0.9549, 0.1542], ["Cl", "2i", 0.3151, 0.5149, 0.2812]], "relaxed_in": "r²SCAN+rVV10", "starting_structure": "a calculated one from the Alexandria database"}, "values": {"band_gap_eV": 3.53, "gap_type": "indirect", "valence_top_at": "zone-boundary point k = (0.5, −0.5, 0)", "conduction_bottom_at": "zone-boundary point k = (0, 0.5, 0)", "least_direct_gap_eV": 3.6, "least_direct_gap_at": "zone-boundary point k = (0.5, −0.5, 0)", "band_gap_with_spin_orbit_eV": null}, "ground_state": {"method": "r²SCAN+rVV10", "program": "dft", "energy_above_hull_meV_per_atom": 116, "band_gap_eV": 1.77, "band_gap_with_spin_orbit_eV": 1.64, "magnetic_order": "ferromagnetic", "kind_of_order_is_decided_in_this_method": false}, "notes_on_the_results": {"notes": ["Both edges belong to the majority spin.", "HSE06 with spin–orbit coupling isn't set up here for magnets. The change that the coupling makes in r²SCAN+rVV10 would leave a gap of 3.40 eV, but what it does to this partly filled shell there needn't hold in HSE06.", "The remaining notes are on the crystal's structure and ground state.", "The magnetic order is undecided, since the lowest states are too close to rank with confidence."]}, "run_times": {"this_property": ["HSE06 single point with band energies, 2 runs (10 atoms, 3×3×3 k-mesh, bands at 7 k-points, spin-polarised): 5.0 to 6.1 min each on 16 vCPUs.", "PBEsol+U single point, 2 runs (10 atoms, 12 k-points, spin-polarised): 12 s to 2.5 min each on 4 vCPUs (Intel Xeon).", "PBEsol+U search for the lowest filling of the orbitals (10 atoms, 12 k-points, spin-polarised, light settings): 2.4 min on 4 vCPUs (Intel Xeon).", "Together these used 3.3 vCPU-hours."]}}